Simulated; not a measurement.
{"property": "binding energies and charge levels of a defect pair", "host": "silicon", "formula": "Si", "space_group": "Fd-3m", "defect": "B on a site of Si next to an interstitial F", "symbol": "B_Si–F_i", "method": "The defects' values and the gaps are calculated by DFT, and not measured. The main ones are the hybrid HSE06's, with r²SCAN's beside them where those were obtained. The program is the DFT code, a plane-wave PAW code, at 420 eV, with one mean-value k-point in each supercell. In every functional the cell is held at r²SCAN's lattice, and the host's sites and the distances between them are r²SCAN's. At each charge r²SCAN relaxed many starts in the small cell (sites, bonds made or broken, spins and random moves), and the best of those in the main cell. HSE06 then relaxed the best few at the charges that might be stable, with further starts where a carrier might settle on one atom. In the main cell the lowest states' energies add r²SCAN's change from that k-point to a 2×2×2 mesh. Charged cells have Kumagai and Oba's correction (Phys. Rev. B 89, 195205), by our own code, with the static permittivity. Band edges are the perfect crystal's in the same functional, a hybrid's from a coarse mesh plus r²SCAN's change to a fine one, and they aren't shifted to the measured gap. As a check of the size, r²SCAN's lowest structures were relaxed again in the large cell. There is no spin–orbit coupling, dispersion term or vibrational energy. Each run's spin is collinear and fixed. Open shells with no net spin were tried only on dangling bonds in a covalent crystal, or where some moments had turned over by themselves. Holes on separate anions were mostly tried only with parallel spins, so their net spin is undecided.", "known_error": "Against 60 measured levels of pairs, most of them in Si and none a deep one in an oxide, this method's HSE06 missed by 0.09 eV on average and by at most 0.42, so close levels or spins may be in the wrong order, and 14 of the 60 came out metastable or at or beyond a band's edge. Against 18 measured binding energies HSE06 missed by 0.21 eV on average and by at most 0.74, nearly always binding too strongly. Other functionals' values weren't checked against measurements. Levels in wide-gap oxides and nitrides are probably less sure, since they move with the share of exact exchange. The large cell moved about 95% of r²SCAN's levels and bindings by 0.09 eV or less, though it tends to move a layered host's further. Searching 61 defects again, with three times the random moves, found a lower state in HSE06 for 5 of them, by 0.2 to 0.5 eV, and at 7 of 183 stable charges.", "definitions": "The two parts are nearest neighbours of their kinds of site, and an interstitial lies beside its partner or on an atom beside it. A binding energy is the separate parts' energy less the pair's, so it's positive where they attract. At a fixed charge the parts share it in the cheapest way that their counted states allow, which may leave a hole (h⁺) or an electron (e⁻) to the crystal. At a given Fermi level each has its own stable charge, and electrons come and go at that level. A neutral defect is the lowest of its neutral state and its charged ones with their carriers given to the crystal, at the band's edge or self-trapped. Each charge has the lowest sites, shape and spin that were found for it, so a level may join states on unlike sites. Levels are thermodynamic. Stable charges, structures and unlabelled values are HSE06's. A level at or just beyond an edge is of a localised state, and may lie inside the real gap, above all where HSE06's is too narrow. Another functional's values are for the same charges, from its own valence band, and may lie outside its own gap. They're left out where no such state was obtained in it, or its lowest isn't counted. A state isn't counted if a carrier has over 30% of its weight spread on the far half of the atoms, so shallow, hydrogen-like levels are missing, and such a donor or acceptor shows as charged across the gap. Nor is one in which the host breaks down at an extreme charge, by joining its anions with more holes than the parts bring or by further atoms leaving their sites, though most that have a milder charge's shape do count, as do most pairs with v_O at +2. Such states weren't searched in full. A state's energy is its cell's less the perfect cell's, with its electrons exchanged at the valence band's top and no reservoir for its atoms. Its nearest atoms are in Å from its middle. An atom's moment is the spin in its share of the cell, which can be a neighbour's dangling bond's. A small v is a vacancy.", "notes_with_values_in_HSE06_unless_they_name_another_method": [], "band_gap_eV": {"HSE06": 1.14, "r2SCAN": 0.77}, "binding_energies": {"at_fixed_charge": [{"reaction": "B_Si(-1) + F_i(+1) → B_Si–F_i(0)", "binding_eV": {"HSE06": 0.64, "r2SCAN": 0.63, "r2SCAN_in_the_large_cell": 0.61}}], "by_fermi_level_in_HSE06": [{"fermi_level": "the valence band's top", "reaction": "B_Si(-1) + F_i(+1) → B_Si–F_i(0)", "binding_eV": {"HSE06": 0.64}}, {"fermi_level": "mid-gap", "reaction": "B_Si(-1) + F_i(+1) → B_Si–F_i(0)", "binding_eV": {"HSE06": 0.64}}, {"fermi_level": "the conduction band's bottom", "reaction": "B_Si(-1) + F_i(-1) → B_Si–F_i(0) + 2 e⁻", "binding_eV": {"HSE06": -0.04}}], "between_neutral_defects_in_HSE06": {"binding_eV": {"HSE06": 1.78}, "with_their_carriers_in_the_crystal": ["B_Si(-1)", "F_i(+1)"]}}, "stable_charges_in_HSE06": [0], "charge_transition_levels": [], "parts_alone": {"B_Si": {"stable_charges_in_HSE06": [-1], "charge_transition_levels": []}, "F_i": {"stable_charges_in_HSE06": [1, -1], "charge_transition_levels": [{"transition": "(+1/-1)", "above_valence_band_eV": {"HSE06": 0.8, "r2SCAN": 0.55, "r2SCAN_in_the_large_cell": 0.56}, "below_conduction_band_in_HSE06_eV": 0.34}]}}, "states": [{"method": "HSE06, with r²SCAN's change to the finer mesh in its energy", "charge": 0, "stable_for_fermi_levels_eV": [0.0, 1.14], "net_spin_μB": 0, "structure": "One B lies on a 4-fold site of Si, with 4 Si at 2.01 to 2.09 Å. One F lies between the sites, with 2 Si at 1.73 to 1.77 Å. Those two atoms are 2.99 Å apart. Of the host's other atoms, these have drawn apart: Si–Si from 2.36 to 3.50 Å.", "energy_eV": {"HSE06": -326.64}, "of_which_Kumagai_Oba_correction_eV": 0, "nearest_atoms": ["B 0.28 1.04 -1.04", "F -0.28 -1.04 1.04", "Si 0.64 -2.07 2.07", "Si -1.16 0.05 -0.05", "Si -0.92 2.23 -2.23", "Si 1.49 2.17 0.24", "Si 1.49 -0.24 -2.17", "Si -2.43 -1.68 -1.04", "Si -2.43 1.04 1.68", "Si 1.79 -3.22 0.41", "Si 1.79 -0.41 3.22", "Si -1.04 -3.22 3.22"], "next_state_found": {"method": "HSE06, with r²SCAN's change to the finer mesh in its energy", "higher_by_eV": {"HSE06": 0.1}, "net_spin_μB": 0, "structure": "One B lies 0.47 Å from a 4-fold site of Si, with 1 F at 1.61 Å and 3 Si at 2.07 Å. One F lies between the sites, with 1 B at 1.61 Å and 1 Si at 1.70 Å. Those two atoms are 1.61 Å apart."}}, {"method": "HSE06, with r²SCAN's change to the finer mesh in its energy", "charge": -2, "stable_for_fermi_levels_eV": null, "net_spin_μB": 0, "structure": "One B lies on a 4-fold site of Si, with 4 Si at 2.06 to 2.11 Å and 1 F at 2.65 Å. One F lies between the sites, with 4 Si at 1.90 to 2.46 Å. Those two atoms are 2.65 Å apart.", "energy_eV": {"HSE06": -324.007}, "of_which_Kumagai_Oba_correction_eV": 0.419}], "search": {"charges_tried": [-4, -3, -2, -1, 0, 1, 2], "r2SCAN_relaxations_in_the_small_cell": 400, "r2SCAN_relaxations_in_the_main_cell": 16, "HSE06_relaxations": 7}, "host_crystal": {"lattice": "relaxed in r²SCAN", "primitive_cell_Å": ["0.0000 2.7221 -2.7221", "-2.7221 -2.7221 0.0000", "0.0000 2.7221 2.7221"], "atoms_Å": ["Si -2.0415 0.6805 -2.0416", "Si -0.6805 2.0416 2.0416"], "static_permittivity_in_r2SCAN_xx_yy_zz": [11.7, 11.7, 11.7], "supercells": {"small": {"atoms": 64, "nearest_image_Å": 10.9}, "main": {"atoms": 216, "nearest_image_Å": 16.3, "matrix": [[-3, -6, -3], [-3, 0, 3], [-3, 0, -3]], "k_point": [0.23, -0.23, -0.25]}, "large": {"atoms": 512, "nearest_image_Å": 21.8}}}, "run_times": ["search of many r²SCAN relaxations, four at a time, in the small cell, 11 runs (64 to 65 atoms): 269 to 952 s each on 16 vCPUs (AMD EPYC).", "r²SCAN relaxation, in the main cell, 17 runs: 70 to 287 s each on 8 vCPUs (AMD EPYC).", "HSE06 band edges, in the primitive cell (2 atoms): 7 s on 32 vCPUs (AMD EPYC).", "r²SCAN band edges, in the primitive cell, 2 runs (2 atoms): 6 to 14 s each on 32 vCPUs (AMD EPYC).", "HSE06 relaxation, in the main cell, 8 runs: 7 to 16 s each on one H100.", "r²SCAN single point, in the main cell on 2×2×2 k-points, 13 runs: 87 to 297 s each on 16 vCPUs (AMD EPYC).", "r²SCAN single point, in the main cell, 6 runs: 65 to 117 s each on 8 vCPUs (AMD EPYC).", "r²SCAN relaxation, in the large cell: 113 s on 32 vCPUs (AMD EPYC).", "r²SCAN relaxation, in the large cell, 2 runs: 8 to 10 s each on one H100."]}